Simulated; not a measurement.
{"fragment": "SiI3OH", "formula": "SiHOI3", "face": "hexagonal MoSi₂(10-11)", "about": "Part of a network of reactions for the thermal atomic layer deposition of MoSi2 on itself. The slab was cut from the crystal at rev-vdW-DF2's lattice (a = 4.612, c = 6.600 Å), and is 6.8 Å thick, with its lowest 45% of atoms held and Si outermost. In rev-vdW-DF2 it had the lowest surface energy, by only 0.7%, of 24 endings of 6 low-index faces that aren't polar, each in its smallest cell, at chemical potentials midway between those of the film's equilibria with its two neighbouring solids. In rev-vdW-DF2's tests of this slab with Cl, CO and an adatom, a finer k-mesh than the energies' moved an energy of adsorption by up to 0.02 eV (1.5%), a wider cell (where the site was the same) by 0.02 eV (1.3%), and more held layers by 0.03 eV (2.0%), where the percentages are of those energies' mean size. The solid MoSi2 of a cycle's reactions is the usual form, against which this one's static energy is +0.028 eV an atom in rev-vdW-DF2. The film is taken to be this form of the crystal, though it may grow in another, or be amorphous.", "method": "Plane-wave PAW DFT. rev-vdW-DF2 made the structures and vibrations, from starts that learned potentials proposed, and r²SCAN+rVV10, optB88-vdW and RPBE are single points on those structures. optB88-vdW is close kin to rev-vdW-DF2, so their agreement shows little, and RPBE has no dispersion, so it binds large fragments too weakly. A star marks what is adsorbed. Each fragment is alone in its cell on a clean face, where a film that grows is crowded and rough. Energies are electronic, with no zero-point energy unless they say so. The slab is Mo18Si42, with its lowest 27 atoms held, in a cell of 1.07 nm² by 25 Å, with a dipole correction. Its k-mesh is 2×2 shifted for structures and 3×3 for energies, which are extrapolated from a Gaussian smearing of 0.2 eV. Each energy had a search for lower electronic states. rev-vdW-DF2's also tested for a magnet, and the other methods have spin only where it found one. Free molecules and solids were relaxed in rev-vdW-DF2 too, in cells and meshes of their own, and each method has one cutoff for them and the slab. Atoms count as bonded within 1.22 times the sum of their covalent radii plus 0.1 Å, and hollows of different stacking aren't told apart. Wavenumbers are with the slab held still, so by the reduced mass the stretch of a bond to one of its atoms is too low, by up to about half where that atom is much the lighter.", "search": "The learned potential PET-MAD relaxed 112 starts, which were made by bringing the free molecule down onto the face, so a form that lies behind a barrier isn't among them. It then tried 96 changes to the lowest. Another learned potential relaxed 144 more starts. DFT relaxed 5 of the proposed structures.", "known_errors": ["Against 9 binding energies of H, O and small molecules on Ru, Rh and Ir, derived from measurements, the mean absolute error was 0.33 eV (29% of the mean size) in rev-vdW-DF2, 0.49 (43%) in r²SCAN+rVV10, 0.33 (29%) in optB88-vdW and 0.29 (25%) in RPBE. In rev-vdW-DF2, all of them were too strong. RPBE's error is mostly that of NH₃ and two alkanes, which it binds too weakly or not at all. In rev-vdW-DF2, 7 differences between them of over 0.2 eV (0.61 on average) were 25% off, and 100% had the right sign. So rev-vdW-DF2 missed our pass mark (0.2 eV and 25%, with differences under 50% off and 85% right in sign). Trends between faces are barely tested. No measured case had a halogen, a precursor or a large ligand, or was on Mo or a compound.", "A random 75 early fragments were searched again, about three times as hard and from another seed. In rev-vdW-DF2 that found a state over 0.1 eV lower (3% of a mean formation energy) in 6 of them, by at most 0.8 eV. The larger ones among them had had about 50 to 65 starts on PET-MAD, where later ones have 112."], "adsorption_energy_eV": {"reaction": "SiI3OH(g) → SiI3OH*", "rev-vdW-DF2": -0.82, "r²SCAN+rVV10": -0.83, "optB88-vdW": -0.93, "RPBE": 0.18, "range": "1.11 eV, 161% of their mean size (0.11 eV without RPBE)", "signs": "differ, but only by RPBE's"}, "formation_energy_eV": {"reaction": "H2O(g) + SiH4(g) + 3 HI(g) → SiI3OH* + 4 H2(g)", "rev-vdW-DF2": -3.63, "r²SCAN+rVV10": -3.79, "optB88-vdW": -3.83, "RPBE": -2.24, "range": "1.59 eV, 47% of their mean size (0.20 eV without RPBE)", "signs": "agree"}, "desorption": {"about": "Whole, by detailed balance with an ideal gas, assuming that every collision sticks with no barrier, on 15 sites a nm². It may react sooner. The adsorbate's atoms vibrate harmonically on a rigid slab, with imaginary modes and those under 50 cm⁻¹ raised to that, which understates the entropy of what is loosely bound.", "°C": [200, 300, 400], "rev-vdW-DF2_zero_point_change_on_adsorbing_eV": 0.01, "free_energy_of_adsorption_at_10_Pa_eV": {"rev-vdW-DF2": [0.6, 0.89, 1.17], "r²SCAN+rVV10": [0.59, 0.88, 1.16], "optB88-vdW": [0.5, 0.78, 1.07]}, "log10_rate_constant_per_s": {"rev-vdW-DF2": [10.0, 11.4, 12.3], "r²SCAN+rVV10": [9.9, 11.3, 12.2], "optB88-vdW": [8.9, 10.4, 11.5], "range": [1.1, 1.0, 0.8]}, "unbound_at_this_structure_or_too_weakly_bound_for_a_rate_in": ["RPBE"]}, "in_rev-vdW-DF2": {"bonded": "no bond to the slab", "bonds_to_the_slab_Å": "none, and the nearest contact is 2.63 Å", "own_bonds_Å": {"O1–H2": 0.99, "O1–Si3": 1.62, "Si3–I4": 2.47, "Si3–I5": 2.49, "Si3–I6": 2.43}, "bader_charge_e": 0.02, "bader_charges_e": {"O1": -1.41, "H2": 0.56, "Si3": 2.18, "I4": -0.44, "I5": -0.41, "I6": -0.46}, "work_function_eV": {"clean": 5.07, "with_it": 4.95}, "largest_move_of_a_slab_atom_Å": 0.02, "wavenumbers_cm-1": "12 13 22 25 30 32 69 72 105 186 201 233 344 365 413 824 931 3329", "poses_and_their_eV_above_it_on_the_structures_mesh": [["no bond to the slab", 0.0], ["no bond to the slab", 0.09], ["O to 1 Mo", 0.28]], "structure_Å": "O1 0.00 0.00 2.73; H2 -0.22 -0.14 1.78; Si3 1.15 -0.93 3.41; I4 0.86 -3.32 2.83; I5 3.41 -0.24 2.63; I6 1.00 -0.58 5.81"}, "run_times": ["a search for a fragment's poses with the learned potential PET-MAD (66 atoms): 543 s on 16 vCPUs (AMD EPYC).", "relaxations with a learned potential, and not DFT (66 atoms): 19 s on one shared H100.", "rev-vdW-DF2 relaxation of a slab, 6 runs (60 to 66 atoms): 35 to 286 s each on 16 vCPUs (AMD EPYC, Intel Xeon).", "rev-vdW-DF2 single point on a slab, with a search for lower electronic states, 3 runs (60 to 66 atoms): 21 to 159 s each on 16 vCPUs (AMD EPYC, Intel Xeon).", "r²SCAN+rVV10 single point on a slab, with a search for lower electronic states, 2 runs (60 to 66 atoms): 94 to 98 s each on 16 vCPUs (AMD EPYC, Intel Xeon).", "optB88-vdW single point on a slab, with a search for lower electronic states, 2 runs (60 to 66 atoms): 27 to 38 s each on 16 vCPUs (AMD EPYC, Intel Xeon).", "RPBE single point on a slab, with a search for lower electronic states, 2 runs (60 to 66 atoms): 33 s each on 16 vCPUs (AMD EPYC, Intel Xeon).", "rev-vdW-DF2 force constants of an adsorbate by finite differences in the DFT code (66 atoms): 798 s on 16 vCPUs (Intel Xeon)."]}